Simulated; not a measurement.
{"subject": "Diffusion of one Ru adatom on Ru(0001) with W in a quarter of its top layer", "series": ["Adatoms on Ru(0001) with W in a quarter of its top layer, in which the adatom changes", "Ru adatoms on Ru(0001), with a solute in a quarter of its top layer, in which the solute changes"], "substrate": "The cell has Ru₆₀W₄ and one adatom, in 10.79 × 10.79 Å at 60°, and is 21.9 Å high. It was cut from the hcp crystal (a = 2.697 Å in r²SCAN+rVV10, and r²SCAN+rVV10's c/a of 1.577), with close-packed rows along x, and its lowest 32 atoms are held. The added element's arrangement is a chosen model, p(2×2), and wasn't compared with others, such as mixed, clustered or misfitted ones. The clean slab was relaxed in each semilocal method, also from one random shake, which found nothing lower by over 0.02 eV. No other reconstruction was tried, whatever the real face does.", "method": {"r²SCAN+rVV10": "Plane-wave PAW in the DFT code, with a cutoff of 450 eV (the middle of a smooth one), 3 × 3 k-points centred on Γ, Gaussian smearing of 0.15 eV extrapolated to zero, and a dipole correction. Spin is collinear, with a free moment. Each site and saddle is converged to 0.03 eV/Å on DFT's own forces, and each saddle's DFT curvature along its path is negative or nearly zero, unless a doubt says otherwise. Forces had an SCF tolerance of 1e-6 eV an atom, which is looser than the default. Each energy had the default, and the program's search for lower electronic states.", "PBEsol": "Converged in the same way at its own lattice constant (-0.2%), with a cutoff of 420 eV. Its points began at r²SCAN+rVV10's, and it had no search of its own for other sites or paths.", "RPBE": "Converged in the same way at its own lattice constant (+1.4%), with a cutoff of 420 eV. Its points began at r²SCAN+rVV10's, and it had no search of its own for other sites or paths.", "search": "The learned potential PET-MAD-S v1.6.0 and then PET-OMat-S v1.0.0, corrected to this case's 20 r²SCAN+rVV10 points, proposed the structures. From 9 unlike places it found 4 sites and traced 6 paths between sites, and 5 exchanges with one surface atom, of which DFT followed the lowest if it came within about 0.6 eV of the hops. Every energy here is DFT's, but which sites a saddle joins, and the stability of each point in other directions, rest on that corrected potential. An exchange that DFT didn't follow can still end far below the adatom's lowest site.", "left_out": "The energies have no zero-point or thermal part, and no spin–orbit coupling. The cell is neutral, and the surface has no defects but those named."}, "known_errors": ["No measurement on a strained, capped, alloyed or partly covered metal was compared. Against 87 measured barriers on flat faces, mostly of metals, r²SCAN+rVV10's median error is 26% (0.08 eV), more often too high than too low, which misses our mark of 20%. Between cases that share an adatom or a substrate and differ by over 0.1 eV, it has the right order in 169 of 186 pairs, with a mean error of 47% of the mean difference. The measurements have errors too, and those of different laboratories sometimes differ severalfold. On the 67 that all three have, the median errors are 25% in r²SCAN+rVV10, 26% in PBEsol and 19% in RPBE.", "Against 26 measured adsorption energies of metal atoms, nearly all on metals, r²SCAN+rVV10's median error is 26% (0.53 eV; always guessing the measured median gives 15%), and it binds too strongly in 21. That misses our mark of 10%.", "A harder search from other starts, begun on another potential, was made for 24 random cases of this sort. It changed none of 31 barriers by over 0.03 eV, and 2 more had a value in only one of the searches. Rearranged structures are only met by chance, and it met one over 0.1 eV below the usual search's lowest in 1 of those cases. In one its lowest site was 1.6 eV (20%) higher.", "In 15 random cases on flat metals, two more layers with a finer k-mesh and more vacuum changed barriers by a mean of 0.01 eV (2% of their mean size) and at most 0.03 eV, and adsorption energies by a mean of 0.04 eV (1% or less of their mean size) and at most 0.14 eV. In 1 case the larger cell gave no barrier. In one more the two cells' lowest sites were unlike structures, 2.8 eV apart.", "In 11 random cases on flat metals, a wider cell changed barriers by a mean of 0.01 eV (3% of their mean size) and at most 0.07 eV, and adsorption energies by a mean of 0.04 eV (1% of their mean size) and at most 0.11 eV. In one more the two cells' lowest sites were unlike structures, 1.1 eV apart."], "meanings": "An adsorption energy is from the clean slab and the free atom, and is negative where the atom binds. A barrier for hopping is the highest saddle on the lowest route that was found from the adatom's lowest site to a copy of it, less that site's energy. A structure counts as rearranged, and not as a site, if an atom of the slab has left its place, or if the adatom lies over 2 Å below where it would touch the slab from above (by covalent radii).", "doubts": ["Some of these results are doubtful; see the notes after them."], "energies_eV": {"barrier for hopping, in the easiest direction": {"r²SCAN+rVV10": 0.524, "PBEsol": 0.638, "RPBE": 0.653}, "adsorption energy": {"r²SCAN+rVV10": -5.53, "PBEsol": -6.522, "RPBE": -5.091}}, "agreement_between_methods": ["The barrier for hopping spans 0.129 eV among these 3 methods, or 21% of their mean size.", "The adsorption energy spans 1.431 eV among these 3 methods, or 25% of their mean size.", "They agree on the sign of each energy that more than one of them gives."], "rates_per_second": {"about": "At 25, 100, 250 and 400 °C, for crossing one copy of that saddle from the site that its barrier counts from, by transition-state theory with no tunnelling or recrossing. Every method takes r²SCAN+rVV10's prefactors, which treat the adatom alone, on a held slab, as a quantum harmonic oscillator. The prefactors haven't been checked against measurements, and an error of 0.1 eV in a barrier changes a rate 49-fold at 25 °C and 5.6-fold at 400 °C.", "hopping, in the easiest direction": {"prefactor": "4.1e12, 4.1e12, 4.0e12, 4.0e12 (from vibrations of 3.1, 3.4 and 7.0 THz at the site, and 3.4 and 5.4 THz across the saddle)", "r²SCAN+rVV10": "5.7e3, 3.4e5, 3.6e7, 4.8e8", "PBEsol": "6.8e1, 9.9e3, 2.9e6, 6.7e7", "RPBE": "3.8e1, 6.2e3, 2.1e6, 5.2e7", "fastest_over_slowest": "1.5e2, 55, 17, 9.2"}}, "routes_in_r²SCAN+rVV10": {"barrier for hopping, in the easiest direction": "Routes of this height span the whole plane. On the corrected potential one of them has 4 moves, of 1.5, 1.7, 1.7 and 1.5 Å, and advances by (-2.7, -4.7) Å."}, "sites_and_saddles_in_r²SCAN+rVV10": {"lowest site": {"place": "an hcp hollow (above an atom of the second layer)", "nearest_neighbours_A": "1 W at 2.35, 2 Ru at 2.41", "height_over_the_clean_slab's_outermost_atom_A": 1.78, "most_displaced_atom_of_the_slab": "W, by 0.14 Å", "adatom's_Bader_charge_e": -0.24, "adatom's_Hirshfeld_moment_muB": 0.0, "change_in_the_work_function_eV": -0.46, "atoms_around_the_adatom_A": "Ru 0.00 0.00 0.00; W -1.41 -0.82 -1.70; Ru 1.46 -0.81 -1.74; Ru 0.03 1.67 -1.74; Ru -2.66 1.58 -1.77; Ru 0.04 -3.10 -1.77; Ru 2.76 1.59 -1.78; Ru 0.02 0.01 -3.87"}, "saddle of the hop": {"energy_over_the_lowest_site_eV": 0.524, "place": "a bridge", "nearest_neighbours_A": "2 Ru at 2.39, 1 W at 2.84", "height_over_the_clean_slab's_outermost_atom_A": 1.93, "most_displaced_atom_of_the_slab": "Ru, by 0.10 Å", "adatom's_Bader_charge_e": -0.03, "adatom's_Hirshfeld_moment_muB": 2.03, "cell's_moment_muB": 2.09, "change_in_the_work_function_eV": -0.49, "adatom's_rough_share_of_the_motion_along_the_path": 0.96, "atoms_around_the_adatom_A": "Ru 0.00 0.00 0.00; Ru 0.84 1.17 -1.90; Ru -0.59 -1.31 -1.91; W -1.87 1.08 -1.83; Ru 2.12 -1.23 -1.88; Ru -0.56 3.44 -1.92; Ru -3.26 -1.24 -1.92; Ru 0.81 -0.47 -4.00; W 3.52 1.08 -1.93; W 0.82 -3.59 -1.93"}, "other site 1": {"energy_over_the_lowest_site_eV": 0.247, "place": "an hcp hollow (above an atom of the second layer)", "nearest_neighbours_A": "3 Ru at 2.43", "height_over_the_clean_slab's_outermost_atom_A": 1.86, "most_displaced_atom_of_the_slab": "Ru, by 0.10 Å", "adatom's_Bader_charge_e": 0.02, "adatom's_Hirshfeld_moment_muB": 1.82, "cell's_moment_muB": 2.09, "change_in_the_work_function_eV": -0.5, "atoms_around_the_adatom_A": "Ru 0.00 0.00 0.00; Ru 1.40 -0.81 -1.81; Ru -1.41 -0.81 -1.81; Ru 0.00 1.62 -1.81; W 0.00 -3.12 -1.86; W 2.70 1.56 -1.86; W -2.71 1.56 -1.86; Ru 0.00 0.00 -3.94"}}, "clean_surface": {"work_function_eV": {"r²SCAN+rVV10": 5.21, "PBEsol": 5.2, "RPBE": 4.87}, "top_layer's_d_band_centre_from_the_Fermi_level_eV": {"r²SCAN+rVV10": {"Ru": -1.48, "W": -0.19}}}, "free_atom": {"moment_muB": {"r²SCAN+rVV10": 4.0, "PBEsol": 4.0, "RPBE": 4.0}}, "notes_on_the_results": {"doubts": ["For the lowest site, the program warned in r²SCAN+rVV10 that it couldn't confirm the electronic state as the lowest."]}, "run_times": ["r²SCAN+rVV10 relaxation of a bulk metal in the DFT code (2 atoms): 12 s on 8 vCPUs (AMD EPYC).", "r²SCAN+rVV10 relaxation of a clean slab (64 atoms): 611 s on 16 vCPUs (AMD EPYC).", "search for sites and paths on the learned potential PET-MAD-S v1.6.0 (65 atoms): 211 s on 8 vCPUs (AMD EPYC).", "r²SCAN+rVV10 single points that steer the search in the DFT code, 4 runs (65 atoms): 132 to 354 s each on 16 vCPUs (AMD EPYC).", "search for sites and paths on the learned potential PET-OMat-S v1.0.0, corrected to the DFT points so far, 4 runs (65 atoms): 142 to 430 s each on 8 vCPUs (AMD EPYC).", "r²SCAN+rVV10 points that settle a minimum, and its search for lower states, in the DFT code, 2 runs (65 atoms): 1,112 to 2,552 s each on 16 vCPUs (Intel Xeon).", "r²SCAN+rVV10 points that settle a saddle, and its search for lower states, in the DFT code, 2 runs (65 atoms): 991 to 1,634 s each on 16 vCPUs (AMD EPYC).", "r²SCAN+rVV10 single point of a clean slab, with the search for lower states, in the DFT code (64 atoms): 986 s on 16 vCPUs (AMD EPYC).", "r²SCAN+rVV10 states of a free atom in the DFT code (1 atoms): 40 s on 8 vCPUs (AMD EPYC).", "r²SCAN+rVV10 single points for the adatom's vibrations in the DFT code, 2 runs (65 atoms): 275 to 772 s each on 16 vCPUs (AMD EPYC, Intel Xeon).", "PBEsol relaxation of a bulk metal in the DFT code (2 atoms): 8 s on 8 vCPUs (AMD EPYC).", "PBEsol relaxation of a clean slab, 2 runs (64 atoms): 49 to 287 s each on 16 vCPUs (AMD EPYC, Intel Xeon).", "PBEsol single point of a clean slab, with the search for lower states, in the DFT code (64 atoms): 275 s on 16 vCPUs (AMD EPYC).", "PBEsol states of a free atom in the DFT code (1 atoms): 14 s on 8 vCPUs (AMD EPYC).", "PBEsol points that settle a minimum, and its search for lower states, in the DFT code, 2 runs (65 atoms): 316 to 479 s each on 16 vCPUs (AMD EPYC, Intel Xeon).", "PBEsol points that settle a saddle, and its search for lower states, in the DFT code, 2 runs (65 atoms): 578 to 591 s each on 16 vCPUs (AMD EPYC).", "RPBE relaxation of a bulk metal in the DFT code (2 atoms): 8 s on 8 vCPUs (AMD EPYC).", "RPBE relaxation of a clean slab, 2 runs (64 atoms): 21 to 443 s each on 16 vCPUs (AMD EPYC).", "RPBE single point of a clean slab, with the search for lower states, in the DFT code (64 atoms): 424 s on 16 vCPUs (AMD EPYC).", "RPBE states of a free atom in the DFT code (1 atoms): 16 s on 8 vCPUs (AMD EPYC).", "RPBE points that settle a minimum, and its search for lower states, in the DFT code, 2 runs (65 atoms): 286 to 538 s each on 16 vCPUs (AMD EPYC, Intel Xeon).", "RPBE points that settle a saddle, and its search for lower states, in the DFT code, 2 runs (65 atoms): 725 to 737 s each on 16 vCPUs (AMD EPYC, Intel Xeon)."]}